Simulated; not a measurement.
{"formula": "Mg4TiN4", "space_group": "P-1", "property": "point defect", "of": {"defect": "Nb on Ti's site"}, "method": {"name": "r²SCAN supercell at one k-point, searched from several starting structures in PBEsol, relaxed in VASP, given its energies by single points in our DFT code, corrected for its size, and set against HSE06's band edges", "program": "VASP 6.6.1 for the supercells' structures, with our DFT code for their energies, our DFT code for the band edges and the permittivity, and pydefect 0.10.1 for the correction", "known_error": "Twenty donors' levels were 0.15 eV from measured ones on average, but the seven deeper than 0.1 eV were 0.4 off and the worst 1.4; formation energies were 0.5 eV off for Schottky and Frenkel pairs, nearly all in halides, and a like calculation of neutral oxygen vacancies was 0.8 eV off. All those tests but the oxygen vacancies' had VASP's energies for the supercells, and not our DFT code's. The cells weren't relaxed again in our DFT code, which would usually change the energies only slightly."}, "notes": ["Charges from +1 to −1 were calculated, in a supercell of 72 atoms whose images lie 10.2 Å apart. There, at one mean-value k-point, away from Γ, VASP relaxed ten defect structures with PBEsol, and then, with r²SCAN, the best at each charge that the defect held. A relaxation stops, often at its first step in the second functional, once it is predicted to gain under 4 meV more in the first or 8 meV in the second, and that gain is counted. One that runs out of steps may have up to 50 meV left. The size correction (after Kumagai and Oba) uses a static permittivity of 11.7 to 13.0 by axis.", "Aligned by the mean electrostatic potential, HSE06's valence-band top lies 0.58 eV below r²SCAN's, and its conduction-band bottom 0.01 eV below r²SCAN's, whose gap is 2.22 eV with the supercell's settings. Unless it is said below, a deep level stays put while those edges move, so its depth changes by that edge's shift.", "The remaining notes are on the crystal's structure and ground state.", "The gap in r²SCAN is typically 20 to 30% too narrow, by our tests."], "caution": "Some of these results are doubtful; see the notes after them.", "values": {"host_band_gap_eV": 2.78, "stable_charges": [1, 0], "further_charges_may_be_stable": true, "transition_levels": [{"charges": "+1/0", "above_valence_band_eV": 2.74, "below_conduction_band_eV": 0.04, "kind": "shallow donor"}], "formation_energy_with_fermi_level_at_valence_band_top_eV": {"+1": -2.0, "0": 0.74}, "formation_energy_with_fermi_level_in_mid_gap_eV": -0.61, "growth_for_these_energies": {"favours_the_defect": "most", "chemical_potentials_from_elements_at_0_K_eV": {"Nb": -1.09, "Ti": -2.09}, "in_equilibrium_with": ["the phases into which the crystal would decompose, in its place", "solid MgTiN₂ from the Materials Project", "solid Mg₂NbN₃ from the Materials Project", "solid MgTiNb₂N₄ from our own calculations"]}}, "structure": {"cell": {"a": 5.424, "b": 5.443, "c": 8.218, "alpha": 70.68, "beta": 83.59, "gamma": 68.87}, "sites": [["Mg", "2i", 0.2267, 0.3235, 0.2957], ["Mg", "2i", 0.2366, 0.5549, 0.9259], ["Mg", "2i", 0.242, 0.9793, 0.0867], ["Mg", "2i", 0.2548, 0.7401, 0.5028], ["Ti", "2i", 0.2222, 0.1072, 0.7301], ["N", "2i", 0.0063, 0.9148, 0.696], ["N", "2i", 0.01, 0.309, 0.8792], ["N", "2i", 0.3404, 0.3196, 0.5267], ["N", "2i", 0.4929, 0.8088, 0.8915]], "relaxed_in": "r²SCAN", "starting_structure": "a calculated one from the Materials Project"}, "ground_state": {"method": "r²SCAN", "program": "our DFT code", "energy_above_hull_meV_per_atom": 34, "magnetic_order": "none"}, "notes_on_the_results": {"notes": ["The formation energies and levels are from single points in our DFT code with r²SCAN, at the same k-point, on the structures that VASP relaxed: the perfect cell's and the defect's at a charge of +1. The elements' energies are our DFT code's too, as the chemical potentials are. The structures, the spins, the orbitals that decide which states count and the band masses are VASP's. So are r²SCAN's own gap and band edges above.", "The level (+1/0) is shallow: no deeper state of its electron was found by a search that began in PBEsol, and a hydrogen-like model with a calculated band mass of 0.48 free-electron masses binds it by roughly 0.043 eV.", "At a charge of +1, it has 4 N at 1.94 to 1.99 Å, where Ti had 4 N at 1.89 to 1.96 Å.", "These energies put the crystal 34 meV per atom above its competing phases of other formulas, so it is taken as level with them, which narrows the chemical potentials' range or fixes them.", "Where Nb has a partly filled d or f shell, its levels are less sure, since r²SCAN misplaces such a shell. At a charge of −1 the extra electrons spread widely from each of the search's usual starting structures that settled in PBEsol, whose conduction band lies too low. So four distorted starting structures were relaxed again at a k-point where that band lies 0.61 eV higher. None gave a settled structure with those electrons localised in the gap. A DX centre isn't ruled out.", "N₂ is taken as no richer than at 1000 K and 1 bar, and all else is at 0 K. With the Fermi level less than 2.00 eV above the valence-band top its energy is below zero, so it would form until it had pushed the Fermi level back.", "Only the nearest neighbours are listed, so longer bonds may be left out. HSE06 often makes so wide a gap too narrow, by a few tenths of an eV or, in the widest, by over 2 eV, so levels may lie further from one edge or both than is given, and one just inside the true gap may be missed. The edges' error also passes into the formation energies of charged states, and of those with a shallow or localised carrier."]}, "run_times": {"this_property": ["Our DFT code, r²SCAN single point (18 atoms, 60 k-points): 14 s on 4 vCPUs (Intel Xeon 6975P-C).", "Our DFT code, HSE06 single point with band energies (18 atoms, 60 k-points, bands at 1 k-point): 93 s on 16 vCPUs (Intel Xeon).", "Our DFT code, r²SCAN single point with band energies (18 atoms, 120 k-points, bands at 4 k-points): 26 s on 4 vCPUs (Intel Xeon Platinum 8488C).", "Our DFT code, r²SCAN DFPT Γ-point phonons, permittivity and Born charges with their ground state (18 atoms, 75 k-points, further k-points of its own for the field's response): 61 s on 16 vCPUs (AMD EPYC).", "pydefect, finite-size charge corrections, 9 runs: 2 to 4 s each on 4 vCPUs (AMD EPYC), summing to 31 s.", "Our DFT code, r²SCAN single point, 2 runs (72 atoms, 1 k-point): 17 s and 18 s (charged cell) on 4 vCPUs (Intel Xeon).", "Its runs, timed or not, include those on the perfect crystal, and any on an element, but not those behind its hull of competing phases."]}}